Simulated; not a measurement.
{"formula": "K4U3ZrS8", "space_group": "R-3m", "property": "electric field gradients and quadrupole couplings", "method": {"name": "r²SCAN+rVV10", "program": "dft", "known_error": "In our tests on 74 crystals, none a known magnet or with a U, 83 quadrupole couplings lay typically 10% from the measured ones, but small ones can be far off, and in four salts with nearly degenerate d orbitals Fe's Mössbauer splittings were mostly 1.6 to 3 times too large."}, "notes": ["The gradients are for atoms at rest. Vzz is the tensor's principal value of largest size. A coupling is the size of eQVzz/h, for the isotope's tabulated quadrupole moment Q (Stone, IAEA, INDC(NDS)-0833, 2021). A site's number counts its element's sites in the structure's order.", "Spin–orbit coupling is left out, which can move the gradients at and beside U. In our tests it moved some heavy elements' by next to nothing, and Bi's in Bi₂Se₃ by over half.", "The gradients are those of the magnetic state, whose order, uneven filling of the orbitals or slight distortion can give a site a gradient or an asymmetry that the structure's symmetry forbids. Where it makes a site's atoms differ, the largest is given. An NQR line leaves out the hyperfine field of that order, which would split it.", "The remaining notes are on the crystal's structure and ground state.", "A partly filled 5f shell has several states in r²SCAN, and a calculation can end in one that is up to 0.1 eV per atom above the lowest, with another gap and another ranking of the magnetic orders. In our tests, r²SCAN's volumes for metals with moments on uranium ran from 4% too small to 7% too large.", "DFT can miss strong correlation in the 5f bands of uranium, so the real states at the Fermi level may be quite different.", "r²SCAN+rVV10 can give a metal moments that are too large, or that the real one lacks, and can choose the wrong order."], "caution": "Some of these results are doubtful; see the notes after them.", "structure": {"cell": {"a": 7.972, "c": 22.146}, "sites": [["K", "3a", 0, 0, 0], ["K", "9e", 0.5, 0, 0], ["U", "9d", 0.5, 0, 0.5], ["Zr", "3b", 0, 0, 0.5], ["S", "6c", 0, 0, 0.2388], ["S", "18h", 0.1591, 0.8409, 0.5688]], "relaxed_in": "r²SCAN+rVV10", "starting_structure": "a calculated one from the Alexandria database"}, "values": {"sites": {"K1": {"Vzz_1e21_V_per_m2": -1.49, "asymmetry": 0.0, "Vzz_axis": "along c", "isotope": "39K", "quadrupole_coupling_size_MHz": 2.18, "highest_NQR_line_MHz": 1.09}, "K2": {"Vzz_1e21_V_per_m2": -2.04, "asymmetry": 0.36, "Vzz_axis": "along c", "isotope": "39K", "quadrupole_coupling_size_MHz": 2.97, "highest_NQR_line_MHz": 1.52}, "U": {"Vzz_1e21_V_per_m2": null}, "Zr": {"Vzz_1e21_V_per_m2": -0.88, "asymmetry": 0.0, "isotope": "91Zr", "quadrupole_coupling_size_MHz": 3.73, "highest_NQR_line_MHz": 1.12}, "S1": {"Vzz_1e21_V_per_m2": 0.35, "asymmetry": 0.0, "isotope": "33S", "quadrupole_coupling_size_MHz": 0.583, "highest_NQR_line_MHz": 0.292}, "S2": {"Vzz_1e21_V_per_m2": 2.48, "asymmetry": 0.08, "isotope": "33S", "quadrupole_coupling_size_MHz": 4.17, "highest_NQR_line_MHz": 2.09}}}, "ground_state": {"method": "r²SCAN+rVV10", "program": "dft", "energy_above_hull_meV_per_atom": 21, "magnetic_order": "antiferromagnetic", "kind_of_order_is_decided_in_this_method": false}, "notes_on_the_results": {"notes": ["In 10²¹ V/m², Vzz comes out as +7.72 (asymmetry 0.09) at U. That isn't given as a value, since the f shell may be partly filled, and this calculation can't be relied on for which of its orbitals are filled.", "At Zr, S1 and S2, a coarser mesh of k-points may change the gradient by up to a quarter, or by 0.04 × 10²¹ V/m² where it is small.", "The remaining notes are on the crystal's structure and ground state.", "The ground state's moments on uranium are the spins alone, without the orbital moments that spin–orbit coupling brings. The real moments on uranium, and their order, may be quite different, and in many such metals they vanish.", "The magnetic order is undecided, since the lowest states are too close to rank with confidence.", "Spin–orbit coupling takes the ground state's density of states at the Fermi level from 0.28 to 0.48 per eV per atom."]}, "run_times": {"this_property": ["r²SCAN+rVV10 single point with electric field gradients, 2 runs (32 atoms, spin-polarised): 2.1 min (81 k-points) and 3.0 min (196 k-points) on 16 vCPUs (Intel Xeon)."]}}